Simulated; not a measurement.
{"formula": "Fr2NaYbCl6", "space_group": "Fm-3m", "property": "refractive index and optical absorption", "method": {"name": "r²SCAN+rVV10 by independent particles, moved to HSE06's gap, without excitons, local fields, phonons or spin–orbit coupling", "program": "dft", "known_error": "We have no test on compounds of ytterbium, and in our tests on 54 other crystals with direct gaps over 1.2 eV, it missed the refractive index measured below the gap by 3% on average."}, "notes": ["Spin–orbit coupling, which is left out, splits a partly filled f shell, and may change the gap and this spectrum markedly.", "The onsets share the error of HSE06's gap. We have no test on such magnets, and in our tests on 44 magnetic insulators of 3d metals HSE06 missed the measured gap by 0.7 eV on average.", "The remaining notes are on the crystal's structure and ground state.", "Nearly all the compounds of Fr from which the hull is built are copies of like elements' compounds, so a missing competing phase is likelier than usual.", "r²SCAN binds trivalent Yb too weakly, by about 0.6 eV for each Yb atom beyond its usual error, and divalent YbCl₂ by 0.4, in our tests against measurement. It also puts Yb's filled 4f levels too high, which narrows the gap of a compound of divalent Yb or closes it.", "Beside the open 4f shell of trivalent Ce, Eu or Yb, the gap in r²SCAN+rVV10 usually opens at the 4f levels, and was 4 to 8 times too narrow in our tests on five oxides.", "r²SCAN+rVV10 can choose the wrong magnetic order, or give one to a crystal that really has none."], "caution": "Some of these results are doubtful; see the notes after them.", "values": {"refractive_index_at_long_wavelengths": 1.65, "electronic_permittivity": 2.71, "refractive_index_at_589_nm": 1.67, "abbe_number": 42, "onset_of_direct_absorption_at_1_per_μm_eV": 3.73, "onset_above_band_gap_eV": 0.06, "onset_of_direct_absorption_at_10_per_μm_eV": 4.94, "direct_absorption_at_589_nm_per_μm": 0, "efficiency_of_an_ideal_solar_cell_0.5_μm_thick_by_direct_absorption_percent": 0.5}, "structure": {"cell": {"a": 10.636}, "sites": [["Fr", "8c", 0.25, 0.25, 0.25], ["Na", "4a", 0, 0, 0], ["Yb", "4b", 0.5, 0.5, 0.5], ["Cl", "24e", 0.2568, 0, 0]], "relaxed_in": "r²SCAN+rVV10", "starting_structure": "a guess, made by putting other elements into another crystal's structure, with its cell estimated from like compounds, by learned potentials and a fit to DFT's volumes"}, "ground_state": {"method": "r²SCAN+rVV10", "program": "dft", "energy_above_hull_meV_per_atom": 0, "magnetic_order": "antiferromagnetic", "kind_of_order_is_decided_in_this_method": false}, "notes_on_the_results": {"notes": ["The shift to HSE06's gap, of 2.93 eV, is probably set by d or f levels. It would then be false for the other transitions, and this spectrum far from the real one.", "Every transition is moved up by 2.93 eV, which makes the least direct gap 3.68 eV, as in HSE06. That is also its band gap, to within 0.02 eV.", "The transition across r²SCAN+rVV10's least direct gap is forbidden or nearly so: its Kane energy 2|p|²/m is under 0.01 eV. No transition at that point up to 3.0 eV higher has a mean Kane energy of 1 eV.", "The polarisations' onsets lie close together: their spread, from where one reaches 1 per μm to where all do, is 0.02 eV.", "Up to 11 eV, the mean ε₂, smoothed by 0.1 eV, has peaks of 0.59 at 4.1 eV, 0.28 at 5.4 eV, 0.18 at 6.2 eV and 4.3 at 9.8 eV.", "The shift exceeds the gap that it corrects, so the strength of the absorption near the edge is uncertain. Where that absorption is strong, the index is uncertain too, even at long wavelengths. In a magnet one shift for all transitions is crude, and those within an ion's own shell, which colour many such crystals, are missing. Its magnetic order, with its orbitals, has less symmetry than the given structure, and so adds to any difference between polarisations. Domains, or warmth, would average that part out. r²SCAN+rVV10 misplaces the f levels of Yb, so the transitions from or to them are unreliable.", "The order of its spins splits polarisations that the given structure makes alike, so the spread of the onsets is unsure, and the birefringence may owe something to that order.", "The remaining notes are on the crystal's structure and ground state.", "The magnetic order is undecided, since the lowest states are too close to rank with confidence. The spins lie 7.5 Å or more apart and hardly couple, so they would be paramagnetic at all but the lowest temperatures.", "A distortion to a lower symmetry strains the crystal by up to 0.5%, which is averaged out in the structure that is given."]}, "run_times": {"this_property": ["HSE06 single point with band energies (20 atoms, 16 k-points, bands at 1 k-point, spin-polarised): 5.0 min on 32 vCPUs (Intel Xeon).", "r²SCAN+rVV10 single point with independent-particle optics, 2 runs (20 atoms, 64 k-points, spin-polarised): 68 s (1 k-point for the optics, 42 empty bands) and 27 min (115 empty bands, k·p interpolation between the k-points) on 16 vCPUs (Intel Xeon).", "Together these used 10 vCPU-hours."]}}